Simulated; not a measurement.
{"material": "amorphous Si₀.₉Y₀.₁O₁.₉₅ on GaN", "family": "amorphous insulators on GaN and silicon carbide", "design": {"channel": "GaN", "host": "Si", "guest": "Y", "share": 0.1, "nitrogen": 0}, "what": "one cell of amorphous Si₀.₉Y₀.₁O₁.₉₅", "formula": "Y4O76Si35", "method": "Quenched from the melt with the learned potential PET-MAD, which also gave the vibrations, and relaxed with its cell in r²SCAN (our DFT code). The gap with vibrations is from one snapshot, so its difference from the gap at rest is noisy. A gap is at Γ. It passes over one filled level for every 20 anions, and up to as many empty ones that are spread over fewer than ten atoms. The optical permittivity is from r²SCAN in VASP.", "check_against_measurements": {"summary": "Barriers for holes were compared with 18 photoemission values from three groups, mostly of simple oxides on GaN. A change of insulator within one group's values was 0.63 eV off, against 1.03 eV for predicting no change, but among the metal oxides alone it was hardly better than predicting no change. Barriers for electrons failed the same check (1.6 eV off, no better than no change), and oxynitrides, the interface's own dipole and the other properties are unchecked.", "properties": {"barrier for holes": {"bar": "missed, with an error in a change of 0.63 eV, where 0.5 was allowed and predicting no change gives 1.03", "least_change_taken_as_resolved": "0.65 eV"}}, "failed": {"barrier for electrons": "an error in a change of 1.63 eV, against a bar of 0.50 and 1.60 for predicting no change"}}, "known_limit": "Against 12 measured cases on GaN and SiC, ten of this method's conduction edges were within about 0.8 eV, as often high as low. MgO's was about 3 eV too low, and that of an oxide of Al and Ti 1.5 eV too high. So a change in the barrier for electrons between insulators was no better than predicting none.", "caveats": ["By our own rule, a cell is partly crystallised if its cations' strongest Bragg peak is over half a perfect crystal's. Glassy ones have 0.15 to 0.4 of it, and some lie between.", "The hybrid's gaps of these glasses can miss those of real films by about 2 eV either way. Silica's is 9.9 eV against a measured 8.9 (Afanas'ev and Stesmans, 2000), and MgO's barriers on GaN are 2.3 eV for holes and 0.1 for electrons, against a measured 1.2 and 2.8 (Supardan and colleagues, 2019)."], "quench_ps": 13.8, "partly_crystallised": false, "density_g_cm3": 2.39, "optical_permittivity_zz": 2.216, "gap_ev": {"r2scan": 5.631, "hse06": 6.638, "dielectric_dependent_pbe0": 9.365, "dielectric_dependent_pbe0_with_vibrations": 9.128}, "cations": {"Si": {"anions_around": 4.0, "median_bond_angstrom": 1.619}, "Y": {"anions_around": 5.75, "median_bond_angstrom": 2.304}}, "largest_force_left_ev_angstrom": 0.044, "structure_from_learned_potential": {"lattice_angstrom": [[12.122, 0.0, 0.0], [0.0, 12.122, 0.0], [0.0, 0.0, 12.122]], "sites_fractional": [["O", 0.2462, 0.7739, 0.5898], ["O", 0.3855, 0.1494, 0.7437], ["O", 0.3914, 0.5347, 0.6003], ["O", 0.7483, 0.0949, 0.6585], ["Si", 0.4355, 0.0921, 0.8556], ["Si", 0.8242, 0.0101, 0.7276], ["Si", 0.3517, 0.5061, 0.4754], ["Si", 0.5203, 0.7885, 0.5162], ["O", 0.2195, 0.1805, 0.4644], ["O", 0.8987, 0.7625, 0.7482], ["O", 0.8991, 0.2566, 0.0763], ["Si", 0.2572, 0.8865, 0.2878], ["O", 0.2878, 0.9057, 0.7603], ["O", 0.2785, 0.6512, 0.1061], ["Si", 0.6079, 0.6208, 0.8441], ["Si", 0.8502, 0.7857, 0.0616], ["Si", 0.4291, 0.4906, 0.7188], ["O", 0.4898, 0.7959, 0.6427], ["O", 0.6948, 0.2882, 0.5841], ["Si", 0.3348, 0.4196, 0.9188], ["O", 0.5018, 0.0431, 0.3055], ["Si", 0.4963, 0.939, 0.2196], ["O", 0.0784, 0.2942, 0.1938], ["Si", 0.4788, 0.5129, 0.2581], ["O", 0.032, 0.0929, 0.1037], ["O", 0.2521, 0.4585, 0.0149], ["Si", 0.9931, 0.428, 0.4725], ["O", 0.5919, 0.2738, 0.0918], ["O", 0.5079, 0.6264, 0.1985], ["O", 0.2887, 0.3088, 0.8597], ["O", 0.7524, 0.4105, 0.1273], ["O", 0.8271, 0.6548, 0.531], ["O", 0.8385, 0.6875, 0.1525], ["Si", 0.7109, 0.1613, 0.5487], ["O", 0.3435, 0.5143, 0.8214], ["O", 0.6866, 0.4958, 0.5297], ["O", 0.0211, 0.5531, 0.513], ["O", 0.7468, 0.9127, 0.7838], ["O", 0.9607, 0.4603, 0.1201], ["Si", 0.7389, 0.9118, 0.2367], ["Si", 0.5144, 0.0307, 0.4406], ["Si", 0.2111, 0.2992, 0.5226], ["O", 0.1882, 0.8794, 0.1768], ["Y", 0.9795, 0.9975, 0.9726], ["O", 0.8052, 0.8258, 0.3143], ["O", 0.9197, 0.1739, 0.2756], ["O", 0.4949, 0.1858, 0.927], ["O", 0.5139, 0.9922, 0.8261], ["Si", 0.7954, 0.1557, 0.318], ["O", 0.8991, 0.056, 0.8263], ["Si", 0.264, 0.5203, 0.1343], ["Si", 0.6575, 0.3384, 0.1885], ["O", 0.7507, 0.0375, 0.2737], ["O", 0.7942, 0.7626, 0.9428], ["O", 0.2975, 0.3846, 0.4672], ["O", 0.1393, 0.9276, 0.9322], ["O", 0.4114, 0.7487, 0.45], ["O", 0.6168, 0.7004, 0.4941], ["Si", 0.3372, 0.2723, 0.7393], ["Si", 0.9521, 0.6628, 0.4836], ["O", 0.713, 0.2518, 0.2742], ["Y", 0.4453, 0.745, 0.0854], ["O", 0.6771, 0.7133, 0.7734], ["Si", 0.782, 0.7871, 0.8111], ["O", 0.9885, 0.4293, 0.3383], ["O", 0.8542, 0.4079, 0.9308], ["O", 0.9485, 0.6747, 0.3494], ["O", 0.4526, 0.5184, 0.3905], ["Si", 0.8315, 0.6968, 0.287], ["O", 0.8778, 0.3938, 0.5309], ["O", 0.151, 0.5036, 0.2045], ["O", 0.5269, 0.6923, 0.9232], ["Si", 0.7435, 0.4234, 0.8572], ["Si", 0.2073, 0.8844, 0.6524], ["O", 0.088, 0.8661, 0.7095], ["O", 0.5968, 0.1186, 0.4953], ["Si", 0.969, 0.8347, 0.6572], ["O", 0.802, 0.153, 0.4511], ["O", 0.5424, 0.5508, 0.7515], ["O", 0.4385, 0.357, 0.7106], ["O", 0.4837, 0.9277, 0.0897], ["Si", 0.7127, 0.6139, 0.4735], ["Si", 0.7597, 0.4032, 0.5943], ["Y", 0.4711, 0.8298, 0.8045], ["Si", 0.0461, 0.4224, 0.2173], ["Si", 0.5506, 0.2975, 0.9676], ["Si", 0.9872, 0.2, 0.1629], ["O", 0.3886, 0.8628, 0.2597], ["O", 0.5587, 0.9081, 0.4686], ["O", 0.7935, 0.8988, 0.1116], ["O", 0.2147, 0.7923, 0.3732], ["Si", 0.2651, 0.0566, 0.4701], ["O", 0.325, 0.0474, 0.9215], ["O", 0.0013, 0.7693, 0.5455], ["Si", 0.2818, 0.7283, 0.4684], ["O", 0.2421, 0.0035, 0.3503], ["O", 0.4592, 0.397, 0.9657], ["O", 0.3645, 0.4664, 0.2015], ["O", 0.8997, 0.9457, 0.6345], ["O", 0.2389, 0.2845, 0.6518], ["Si", 0.2653, 0.9329, 0.8943], ["O", 0.977, 0.8175, 0.0365], ["O", 0.3211, 0.8221, 0.949], ["O", 0.6534, 0.3291, 0.8869], ["O", 0.3953, 0.0523, 0.4959], ["Y", 0.1563, 0.7776, 0.0485], ["O", 0.7415, 0.6127, 0.3405], ["O", 0.6934, 0.5396, 0.9029], ["Si", 0.8657, 0.3854, 0.0621], ["O", 0.2053, 0.9883, 0.5695], ["O", 0.2571, 0.5984, 0.4527], ["O", 0.5743, 0.4197, 0.2505], ["O", 0.7726, 0.4293, 0.7265], ["O", 0.6125, 0.8714, 0.2415], ["O", 0.087, 0.3442, 0.5124]]}, "structure_after_r2scan": {"lattice_angstrom": [[12.325, 0.04, 0.199], [0.04, 12.333, 0.087], [0.199, 0.087, 11.679]], "sites_fractional": [["O", 0.2334, 0.7816, 0.5932], ["O", 0.3825, 0.1625, 0.744], ["O", 0.3642, 0.5448, 0.6111], ["O", 0.7358, 0.0836, 0.6617], ["Si", 0.4397, 0.1028, 0.8519], ["Si", 0.8112, 0.9953, 0.7236], ["Si", 0.3389, 0.517, 0.4794], ["Si", 0.524, 0.7938, 0.5383], ["O", 0.2323, 0.1905, 0.4527], ["O", 0.9075, 0.7639, 0.7547], ["O", 0.8951, 0.2628, 0.0729], ["Si", 0.2731, 0.8955, 0.2736], ["O", 0.2797, 0.9256, 0.7463], ["O", 0.2739, 0.6453, 0.1108], ["Si", 0.6028, 0.6165, 0.837], ["Si", 0.8604, 0.7852, 0.0593], ["Si", 0.4212, 0.4994, 0.7227], ["O", 0.5061, 0.8137, 0.6719], ["O", 0.6866, 0.2806, 0.5834], ["Si", 0.3348, 0.4174, 0.9317], ["O", 0.515, 0.0317, 0.2878], ["Si", 0.516, 0.9287, 0.1991], ["O", 0.073, 0.2967, 0.1856], ["Si", 0.4745, 0.5098, 0.2658], ["O", 0.0304, 0.1011, 0.0886], ["O", 0.2497, 0.45, 0.0313], ["Si", 0.9855, 0.4184, 0.4767], ["O", 0.5897, 0.2707, 0.1043], ["O", 0.5041, 0.6176, 0.195], ["O", 0.2856, 0.3155, 0.8653], ["O", 0.7479, 0.4099, 0.1364], ["O", 0.8233, 0.6473, 0.5435], ["O", 0.8447, 0.6909, 0.1554], ["Si", 0.7042, 0.1547, 0.5494], ["O", 0.347, 0.5183, 0.8393], ["O", 0.6845, 0.4908, 0.5255], ["O", 0.0117, 0.5403, 0.5211], ["O", 0.7336, 0.8932, 0.7818], ["O", 0.9554, 0.4617, 0.1165], ["Si", 0.7519, 0.9136, 0.2363], ["Si", 0.5195, 0.0254, 0.4298], ["Si", 0.2074, 0.3032, 0.518], ["O", 0.2019, 0.878, 0.1653], ["Y", 0.9886, 0.9926, 0.9645], ["O", 0.8139, 0.8297, 0.3204], ["O", 0.9192, 0.1728, 0.2724], ["O", 0.4789, 0.189, 0.9433], ["O", 0.5378, 0.0314, 0.806], ["Si", 0.7969, 0.1536, 0.3185], ["O", 0.8851, 0.031, 0.8255], ["Si", 0.2583, 0.5182, 0.1484], ["Si", 0.654, 0.3366, 0.1994], ["O", 0.7556, 0.0378, 0.2715], ["O", 0.7917, 0.757, 0.9484], ["O", 0.2811, 0.401, 0.4653], ["O", 0.1497, 0.9299, 0.9301], ["O", 0.4157, 0.7536, 0.4765], ["O", 0.616, 0.7005, 0.5171], ["Si", 0.3331, 0.2821, 0.7389], ["Si", 0.9478, 0.6516, 0.4926], ["O", 0.7122, 0.249, 0.283], ["Y", 0.4382, 0.7322, 0.0796], ["O", 0.6947, 0.6925, 0.7695], ["Si", 0.7872, 0.7725, 0.8113], ["O", 0.976, 0.4233, 0.3388], ["O", 0.841, 0.4132, 0.9293], ["O", 0.9451, 0.6677, 0.354], ["O", 0.4498, 0.5236, 0.4032], ["Si", 0.8328, 0.701, 0.2938], ["O", 0.8708, 0.3814, 0.5347], ["O", 0.1419, 0.5012, 0.2153], ["O", 0.5331, 0.6965, 0.919], ["Si", 0.7288, 0.4174, 0.8611], ["Si", 0.201, 0.8989, 0.6433], ["O", 0.0776, 0.8886, 0.6969], ["O", 0.5986, 0.1127, 0.4851], ["Si", 0.9679, 0.8361, 0.6517], ["O", 0.8036, 0.1465, 0.4559], ["O", 0.5359, 0.5574, 0.739], ["O", 0.4307, 0.3682, 0.7071], ["O", 0.5133, 0.9073, 0.0629], ["Si", 0.709, 0.615, 0.485], ["Si", 0.7497, 0.3944, 0.5917], ["Y", 0.5459, 0.8673, 0.8324], ["Si", 0.0389, 0.4212, 0.2149], ["Si", 0.5437, 0.2937, 0.979], ["Si", 0.9849, 0.204, 0.1539], ["O", 0.4022, 0.8627, 0.2396], ["O", 0.5593, 0.9058, 0.4697], ["O", 0.815, 0.9022, 0.1088], ["O", 0.2354, 0.8107, 0.3727], ["Si", 0.2735, 0.0658, 0.452], ["O", 0.3467, 0.0301, 0.9195], ["O", 0.0011, 0.7569, 0.548], ["Si", 0.2865, 0.7395, 0.4736], ["O", 0.2607, 0.0167, 0.3249], ["O", 0.4558, 0.3936, 0.979], ["O", 0.357, 0.4681, 0.2193], ["O", 0.8825, 0.9321, 0.6229], ["O", 0.2356, 0.2879, 0.6514], ["Si", 0.2748, 0.9281, 0.8852], ["O", 0.9846, 0.8103, 0.0217], ["O", 0.3218, 0.816, 0.9423], ["O", 0.6466, 0.3183, 0.8916], ["O", 0.3999, 0.0546, 0.4817], ["Y", 0.1622, 0.7739, 0.0399], ["O", 0.7366, 0.6249, 0.3468], ["O", 0.6675, 0.5259, 0.9071], ["Si", 0.8597, 0.3889, 0.0636], ["O", 0.2048, 0.9949, 0.5475], ["O", 0.2567, 0.615, 0.4458], ["O", 0.5675, 0.4154, 0.262], ["O", 0.7582, 0.4239, 0.7259], ["O", 0.6299, 0.8681, 0.2321], ["O", 0.0806, 0.3352, 0.5114]]}, "run_times": ["r²SCAN and HSE06 on the channel's crystal in our DFT code (4 atoms): 11 s on 16 vCPUs (Intel Xeon).", "melt, quench and vibrations of the glass with PET-MAD, 6 runs (115 atoms): 2,351 to 2,452 s each on 4 vCPUs (AMD EPYC).", "r²SCAN relaxation of the glass in our DFT code, 6 runs (115 atoms): 103 to 440 s each on 16 vCPUs (AMD EPYC).", "levels of the glass in our DFT code, once with HSE06 and twice with dielectric-dependent PBE0, 6 runs (115 atoms): 226 to 365 s each on 16 vCPUs (AMD EPYC).", "melt and quench of the insulator on the channel with PET-MAD, 10 runs (295 atoms): 897 to 1,769 s each on 16 vCPUs (AMD EPYC, Intel Xeon).", "r²SCAN relaxation of the stack in our DFT code, 10 runs (385 atoms): 435 to 673 s each on 16 vCPUs (AMD EPYC, Intel Xeon)."]}